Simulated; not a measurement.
{"material": "amorphous Hf₈₇Lu₁₃ oxide", "nominal_atomic_percent": {"Hf": 29.64, "Lu": 4.43, "O": 65.93}, "how_its_cells_were_made": "The learned potential PET-MAD-S 1.6 cooled 6 melts of about 99 atoms (starting temperature 4200 to 4500 K) at 93 to 280 K/ps, with its pressure corrected to DFT's, to 45% of their starting temperature, and then to 300 K in a few ps. VASP, in r²SCAN+rVV10 without spin, then relaxed each glass's atoms and volume at 0 K. Springs kept the hot anions from pairing. So fast a quench leaves more disorder than a real glass has, and the composition may really crystallise or unmix.", "cell": "Number 1 of 6. One cell's values scatter about the glass's.", "atoms_in_the_cell": {"Hf": 30, "Lu": 4, "O": 66}, "structure": {"method": "A learned potential's quench, last relaxed in r²SCAN+rVV10 by our DFT code.", "cubic_cell_side_angstrom": 10.656, "positions_angstrom": {"Hf": [[8.16, 1.63, 8.93], [2.24, 3.07, 1.44], [10.22, 4.44, 10.1], [4.68, 8.53, 6.5], [5.13, 4.24, 2.61], [9.8, 5.57, 5.52], [2.6, 3.02, 8.6], [5.26, 1.1, 0.44], [7.17, 6.04, 0.78], [7.08, 6.61, 4.16], [8.0, 2.42, 1.57], [2.75, 9.63, 9.03], [8.42, 9.4, 0.68], [5.43, 8.58, 2.06], [2.11, 3.25, 5.11], [10.57, 1.11, 3.56], [0.36, 7.82, 10.32], [2.43, 0.27, 6.0], [4.36, 5.35, 5.76], [10.41, 10.15, 7.88], [9.76, 8.66, 3.34], [5.86, 8.98, 9.42], [5.44, 0.6, 4.01], [2.43, 9.78, 2.08], [1.53, 7.96, 5.31], [3.72, 6.24, 0.52], [0.09, 0.84, 0.21], [7.19, 3.75, 6.07], [5.67, 4.05, 9.27], [7.94, 9.67, 5.98]], "Lu": [[5.27, 1.32, 7.24], [8.18, 6.95, 8.14], [1.9, 6.14, 8.07], [10.28, 4.43, 2.67]], "O": [[9.06, 5.35, 0.91], [8.8, 3.47, 9.27], [2.66, 4.53, 6.68], [2.1, 6.85, 10.23], [0.22, 7.14, 4.04], [9.73, 10.49, 2.02], [4.44, 2.24, 9.25], [5.44, 7.08, 5.32], [1.0, 4.6, 0.96], [0.83, 9.58, 6.16], [9.14, 8.66, 7.26], [3.13, 7.0, 6.34], [5.45, 4.65, 7.21], [0.93, 1.5, 5.29], [9.27, 10.4, 4.53], [10.21, 1.27, 8.98], [4.21, 10.19, 10.27], [7.6, 7.87, 2.07], [3.3, 4.92, 1.92], [7.71, 8.09, 9.97], [0.46, 6.7, 6.58], [3.4, 7.95, 1.87], [7.82, 5.92, 6.25], [3.62, 4.76, 9.33], [6.48, 1.37, 2.36], [6.8, 2.76, 7.83], [5.94, 10.31, 5.92], [6.41, 9.88, 0.74], [1.61, 9.65, 0.22], [6.12, 4.74, 4.53], [1.16, 8.47, 8.5], [1.44, 0.94, 1.92], [4.25, 2.54, 1.58], [8.63, 0.49, 7.2], [10.04, 2.66, 0.9], [5.69, 6.38, 2.57], [3.58, 1.15, 4.53], [1.08, 9.48, 3.54], [10.04, 8.06, 1.39], [3.75, 4.08, 4.28], [3.12, 2.13, 6.81], [9.19, 2.5, 3.28], [6.66, 2.52, 10.52], [8.38, 8.05, 4.75], [5.39, 7.47, 0.21], [4.12, 8.12, 8.52], [9.12, 3.74, 6.08], [1.0, 4.25, 8.67], [10.09, 6.39, 9.26], [3.89, 10.28, 7.38], [7.12, 4.15, 2.02], [8.77, 5.57, 3.76], [6.39, 0.28, 8.96], [6.15, 9.34, 3.71], [5.38, 4.89, 0.51], [1.83, 2.14, 10.32], [4.32, 10.47, 2.23], [8.47, 0.78, 0.17], [0.66, 4.59, 4.74], [9.93, 9.58, 9.89], [1.67, 0.39, 8.1], [6.53, 8.41, 7.53], [6.22, 2.11, 5.26], [3.25, 9.2, 5.1], [1.29, 2.93, 3.16], [7.05, 5.57, 9.44]]}}, "density": {"method": "The volume that VASP's r²SCAN+rVV10 gave after the learned potential's quench.", "known_error": "It was 4% from the measured density (root mean square) in 45 oxide glasses and dense films.", "g_per_cm3": 9.76}, "thermal_conductivity": {"method": "Calculated by the harmonic theory of Allen and Feldman, in r²SCAN+rVV10 without spin, by our plane-wave PAW DFT code. That relaxed the cell's atoms again at its volume, to 0.003 eV/Å, and found its force constants by perturbation theory, at 500 eV and Γ. They were interpolated to 4×4×4 wavevectors, with the long-ranged forces of the Born charges. A mode's diffusivity sums its couplings to the others by the heat flux, and we gave that sum's delta function a Gaussian's standard deviation of 1.1 meV, which is four spacings of the lower half of the modes. The modes have Bose–Einstein statistics, and the structure is frozen at every temperature. Anharmonicity, the long free paths of sound waves, any electrons' heat and a film's interfaces are left out.", "known_error": "It usually reads low, and it failed its check on films. For about 55 bulk oxide glasses at room temperature, it gave a median 0.8 of the measured value, and 0.65 to 1.1 for eight in ten. About a quarter of those were measured as diffusivities, which we multiplied by our own heat capacities. For 19 oxide and nitride films the median was 0.8 too, but that range was 0.5 to 1.6, and it predicted the changes between one laboratory's films no better than assuming none. In–Zn and In–Ga–Zn oxides read 0.45 to 0.75, and no oxide of Hf or Zr could be checked. Other temperatures are nearly unchecked, and the cold values can be much lower still, as Si₃N₄'s was at 100 K.", "at_300_k_w_per_m_k": 0.884, "along_x_y_and_z_at_300_k_w_per_m_k": [0.979, 0.829, 0.845], "by_temperature_w_per_m_k": {"100 K": 0.424, "150 K": 0.59, "200 K": 0.721, "250 K": 0.816, "300 K": 0.884, "400 K": 0.97, "500 K": 1.02, "600 K": 1.04}}, "dielectric_response": {"method": "Perturbation theory in r²SCAN+rVV10 by our DFT code, on a shifted 2×2×2 mesh, with the ions' part from the harmonic modes at Γ. One soft mode can dominate that part in a cell.", "known_error": "These weren't themselves checked against measurements. In 356 oxide cells both constants were a median 2% above those of a method in VASP, whose static constant erred by about 25% against measured oxides. That one was 1.6 to 1.8 times too high for five of nine films with much La or Zr, and only 0.4 to 0.6 of the four highest measured constants, those of Nb₂O₅, SrTa₂O₆, LaLuO₃ and a bismuth borate.", "electronic_dielectric_constant": 4.45, "static_dielectric_constant": 20.3, "mean_born_charges_e": {"Hf": 4.94, "Lu": 3.87, "O": -2.48}}, "notes_on_the_results": {"remarks": ["1 of the 6 melts showed Bragg peaks at first, and ended amorphous only when cooled again, faster."]}, "run_times": ["r²SCAN+rVV10 relaxation, perturbation theory with a field and Allen–Feldman sums in our DFT code (100 atoms): 876 s on 16 vCPUs (AMD EPYC)."]}